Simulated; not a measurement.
{"material": "amorphous Zr₂Al₂O₇", "defect": "interstitial F", "method": "These results are calculated by density functional theory, in the hybrid HSE06 unless a key names another functional. The film is modelled by 6 periodic cells, with no surface, which were chosen from 8 for a low energy and a wide gap. First the learned potential PET-MAD-S 1.6 quenched them from the melt at about 60 K/ps, with springs to keep hot anions from pairing. r²SCAN then aged each by keeping whichever of over 100 local disturbances lowered it, and r²SCAN+rVV10 relaxed it to zero stress. Plain r²SCAN then relaxed its atoms once more. Each site is a random hollow of a cell. The film only relaxes about the defect, and isn't melted or annealed with it, so an impurity that was there during growth may be bonded otherwise. The search can move the defect by a bond or more, and to another place at each charge. Our plane-wave PAW DFT code relaxed each charge at fixed volume and spin, first in r²SCAN (500 eV) from distorted starts and from the neighbouring charges' structures, and then in HSE06 (450 eV) from the best of those, at Γ. Spin–orbit coupling and zero-point motion are left out. Charged cells have Kumagai and Oba's correction, and vertical levels that of Gake et al., both in our own code, with the film's dielectric constants from perturbation theory in r²SCAN, at Γ in one to three of its cells.", "known_error": "In our tests, mostly on vacancies, H and main-group guests in oxides and nitrides, a site's thermodynamic level in HSE06 moved by 0.05 eV in VASP at the same structures (root mean square), by 0.2 in a cell four times as large, and by 0.2 with 60% more starts, which moved a mean of six sites by 0.1. Most hardly moved, and a few by 1 eV or more. Those starts moved HSE06's vertical levels by 0.4 eV, and formation energies in both HSE06 and r²SCAN by 0.2, apart from two sites in Si₃N₄. Where we compared them, HSE06's gaps of such cells lay from about 1.5 eV under measured ones (SiO₂ and AlN) to about 1 over (Nb₂O₅), so whether a level near an edge is in a real film's gap isn't settled.", "check_against_measurements": "In HSE06, eleven vertical levels in amorphous oxides were 0.9 eV from measured absorption, photoemission and detrapping energies (root mean square), which misses our bar of 0.6, though an absorption also has the attraction that these leave out. The error in a change was 1.2 eV, against 2.1 for predicting none. HSE06's thermodynamic levels in two silicate glasses failed against redox potentials in melts: under 80% of pairs were in order, and changes were worse than predicting none. A melt compensates each charge and these cells don't, and the errors follow the defect's charge, by about 1 eV for each unit.", "definitions": "A level is the Fermi level at which two relaxed charges are equal in energy, whatever barrier lies between them. A vertical level keeps the atoms of its first charge, and has no attraction between electron and hole. Each method's edges are its own highest filled and lowest empty levels of the same cell with nothing added. They can be tail states, and they and the film's own traps can lie on the miscoordinated atoms that a fast quench leaves. U is the level at which a charge gains an electron less that at which it loses one. It is given only at sites where every carrier is on or beside the defect, so its mean needn't be the difference of the mean levels. A carrier counts as spread if under about half of it lies in a sphere of 15 atoms' volume. So small a cell can't hold a shallow, hydrogen-like state. A state with no unpaired electron is spin-restricted. Each method has its own state of each charge, which is the lowest that it found, except that one with a spread carrier has to be 0.7 eV lower to count, and one with a carrier trapped elsewhere 0.5 eV. Charges that weren't tried can be lower, as the film itself can trap further carriers. A bond is any contact within 0.45 Å of the covalent radii's sum that no third atom bridges at over 80°. Formation energies have the Fermi level at the method's own valence edge, and exchange atoms with F₂ molecules. They leave out what the glass itself gained, where undoing the defect shows a gain. An atom's spin or share is that in its Voronoi cell.", "charges_tried": ["0", "−1"], "site": "6 of 6", "place_angstrom": [8.19, 8.2, 2.42], "the_host_cells_atoms_by_number_of_bonds_in_r2scan": {"Al": {"4": 12, "5": 7, "6": 1}, "O": {"2": 2, "3": 62, "4": 5, "5": 1}, "Zr": {"5": 2, "6": 11, "7": 6, "8": 1}}, "structure_before_relaxing_made_from_the_r2scan_host": {"lattice_angstrom": [[11.048, -0.117, -0.36], [-0.117, 11.041, 0.111], [-0.36, 0.111, 11.042]], "positions_angstrom": {"Al1": [9.02, 8.22, 4.74], "Al2": [2.65, 10.62, 2.35], "Al3": [5.67, 11.03, 6.75], "Al4": [3.94, 6.44, 6.28], "Al5": [9.62, 8.71, 8.34], "Al6": [8.91, 4.61, 0.63], "Al7": [7.13, 10.67, 3.68], "Al8": [0.46, 10.47, 6.82], "Al9": [2.37, 8.99, 0.42], "Al10": [9.7, 0.18, 9.19], "Al11": [9.42, 9.19, 0.56], "Al12": [5.94, 4.72, 7.82], "Al13": [8.61, 5.56, 3.72], "Al14": [2.95, 0.6, 6.79], "Al15": [5.96, 3.73, -0.02], "Al16": [3.17, 3.67, 6.39], "Al17": [4.29, 1.49, 4.34], "Al18": [1.43, 1.29, 10.84], "Al19": [8.94, 4.15, 6.28], "Al20": [6.25, 3.6, 3.49], "O21": [9.26, 1.82, 7.86], "O22": [4.35, 4.64, -0.03], "O23": [7.74, 8.59, 0.64], "O24": [0.22, 1.42, 3.34], "O25": [2.82, 5.28, 5.41], "O26": [0.23, 1.05, 9.61], "O27": [1.49, 5.88, 9.6], "O28": [1.78, 10.68, 0.77], "O29": [10.72, 8.59, 4.51], "O30": [8.55, 9.6, 3.78], "O31": [1.68, 7.55, 1.0], "O32": [3.62, 2.22, 7.44], "O33": [5.72, 3.59, 1.79], "O34": [7.41, 3.96, 7.15], "O35": [0.45, 3.9, 3.93], "O36": [10.13, 4.37, 7.55], "O37": [9.65, 5.37, 5.15], "O38": [1.59, 2.4, 1.07], "O39": [5.91, 9.32, 3.54], "O40": [2.02, 10.0, 6.14], "O41": [4.87, 10.57, 10.47], "O42": [3.09, 2.7, 4.82], "O43": [5.23, 8.0, 10.44], "O44": [5.68, 3.58, 9.15], "O45": [5.26, 7.21, 1.98], "O46": [4.41, 4.82, 7.06], "O47": [6.75, -0.06, 1.81], "O48": [1.39, 3.78, 6.79], "O49": [5.86, 2.08, 4.12], "O50": [8.96, 2.95, 1.48], "O51": [6.36, 1.15, 7.88], "O52": [6.65, 2.02, -0.24], "O53": [7.15, 5.06, 0.29], "O54": [8.7, 8.13, 6.46], "O55": [7.9, 3.97, 3.88], "O56": [1.0, 6.65, 3.8], "O57": [8.74, 3.92, 9.99], "O58": [5.43, 5.19, 3.74], "O59": [5.74, 6.82, 6.0], "O60": [4.36, 0.34, 5.65], "O61": [9.51, 10.76, 1.37], "O62": [3.49, 7.51, 7.73], "O63": [1.48, 9.86, 3.4], "O64": [1.16, 7.09, 6.46], "O65": [2.97, 2.02, 10.27], "O66": [9.52, 2.61, 5.52], "O67": [2.39, 8.85, 9.79], "O68": [6.97, 10.97, 5.52], "O69": [7.81, 7.06, 4.05], "O70": [10.34, 8.38, 1.8], "O71": [2.74, 4.47, 2.14], "O72": [0.64, 3.54, 9.71], "O73": [1.23, 1.02, 7.15], "O74": [7.97, 8.18, 8.98], "O75": [3.69, 7.66, 4.8], "O76": [0.21, 9.27, 8.04], "O77": [6.46, 6.23, 8.55], "O78": [0.48, 5.0, 0.7], "O79": [8.52, 1.05, 3.35], "O80": [5.72, 9.39, 7.47], "O81": [10.39, -0.08, 5.23], "O82": [10.4, 7.07, 8.55], "O83": [3.71, 9.41, 1.6], "O84": [3.69, 10.89, 8.27], "O85": [8.41, 0.96, 10.11], "O86": [9.07, 6.34, 10.84], "O87": [3.33, 1.05, 2.92], "O88": [9.8, 9.58, 10.03], "O89": [9.45, 5.4, 2.22], "O90": [9.04, 10.43, 7.76], "Zr91": [1.86, 2.72, 3.06], "Zr92": [5.63, 7.43, 3.99], "Zr93": [5.73, 9.27, 1.1], "Zr94": [1.75, 8.39, 4.85], "Zr95": [8.14, 1.14, 1.0], "Zr96": [4.26, 9.05, 9.01], "Zr97": [6.95, 7.81, 7.28], "Zr98": [9.71, 2.69, 3.41], "Zr99": [2.29, 4.18, 0.01], "Zr100": [0.23, 2.64, 8.04], "Zr101": [0.19, 6.7, 1.95], "Zr102": [4.57, 1.44, 9.24], "Zr103": [10.38, 5.26, 9.42], "Zr104": [4.54, 5.3, 1.92], "Zr105": [7.62, 2.53, 8.98], "Zr106": [0.82, 5.32, 5.46], "Zr107": [10.43, 10.3, 3.2], "Zr108": [8.82, 0.69, 6.12], "Zr109": [1.4, 7.54, 8.45], "Zr110": [7.1, 7.05, 10.41], "F111": [8.19, 8.2, 2.42]}}, "gap_in_hse06_ev": 5.43, "gap_in_r2scan_ev": 4.22, "levels": [{"charges": "0/−1", "above_valence_edge_in_hse06_ev": 0.93, "below_conduction_edge_in_hse06_ev": 4.5, "above_valence_edge_in_r2scan_ev": 0.15, "notes_on_hse06": ["Here the spin changes on the atoms beside the F, and hardly on the F itself."]}], "vertical_levels": [{"from_charge": "0", "to_charge": "−1", "above_valence_edge_in_hse06_ev": 3.1, "below_conduction_edge_in_hse06_ev": 2.34}], "states_in_hse06": [{"charge": "0", "unpaired_electrons": 1, "carriers": "on or beside the defect", "lowest_of_the_charges_tried_at_fermi_levels": "below 0.93 eV", "formation_energy_in_hse06_ev": -0.8, "formation_energy_in_r2scan_ev": -1.19, "bonds_of_the_added_F": "Zr at 2.28, Zr at 2.30, Zr at 2.42 Å", "atoms_with_most_spin": [{"atom": "O45", "spin": 0.67, "from_the_added_atom_angstrom": 2.4, "bonds": "Zr at 2.07, Zr at 2.11 Å"}, {"atom": "O75", "spin": 0.31, "from_the_added_atom_angstrom": 4.0, "bonds": "Al at 1.89, Zr at 2.08, Zr at 2.17 Å"}], "other_minima": [{"uncorrected_energy_over_this_in_hse06_ev": 0.19, "unpaired_electrons": 1}], "unpaired_electrons_tried_in_either_method": [1], "starts": {"HSE06": 2, "r²SCAN": 20}, "largest_force_ev_per_angstrom": 0.023, "relaxed_positions_of_atoms_that_moved_over_0.15_angstrom": {"O31": [1.56, 7.61, 0.93], "O45": [3.81, 7.09, 2.96], "O75": [3.68, 7.74, 5.03], "Zr93": [5.79, 9.38, 1.01], "Zr104": [4.44, 5.3, 2.03], "F111": [5.87, 7.09, 1.78]}}, {"charge": "−1", "unpaired_electrons": 0, "lowest_of_the_charges_tried_at_fermi_levels": "above 0.93 eV", "formation_energy_in_hse06_ev": 0.13, "formation_energy_in_r2scan_ev": -1.03, "correction_included_in_hse06_ev": 0.02, "bonds_of_the_added_F": "Al at 1.80, Zr at 2.32 Å", "unpaired_electrons_tried_in_either_method": [0], "starts": {"HSE06": 1, "r²SCAN": 11}, "largest_force_ev_per_angstrom": 0.016, "relaxed_positions_of_atoms_that_moved_over_0.15_angstrom": {"Al1": [9.12, 8.34, 4.92], "Al13": [8.47, 5.68, 3.67], "O29": [10.78, 8.71, 4.59], "O39": [6.01, 9.2, 3.46], "O45": [4.94, 7.24, 2.04], "O53": [7.18, 5.02, 0.15], "O54": [8.89, 8.33, 6.63], "O58": [5.28, 5.12, 3.78], "O65": [3.05, 1.77, 10.19], "O69": [7.84, 7.11, 4.68], "O80": [5.83, 9.26, 7.42], "O84": [3.94, 10.83, 8.12], "O89": [9.54, 5.28, 2.28], "O90": [9.1, 10.54, 7.87], "Zr97": [7.06, 7.69, 7.13], "Zr98": [9.66, 2.86, 3.39], "F111": [7.22, 6.33, 2.55]}}]}